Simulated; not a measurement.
{"formula": "Ga", "space_group": "Cmcm", "property": "optical response and colour of a metal", "method": {"name": "r²SCAN", "program": "dft", "known_error": "In our tests on 21 metals, its reflectance near 633 nm missed the measured one by 4 percentage points in the median, but by 19 to 28 in copper, TiN and AuAl₂, and in an earlier test by 38 in VN."}, "notes": ["The spectrum is that of independent particles, without local fields or spin–orbit coupling. The free electrons' damping isn't calculated, but taken as 0.1 eV. The transitions between bands are smeared by 0.1 eV, and their lifetimes, which would smooth peaks and dips, are left out.", "A reflectance is a flat surface's at normal incidence, and the colour is that of its mirror reflection in daylight. They and ε are means over polarisations. The film is free-standing and has that mean ε, and the sunlight is AM1.5G. The sphere is far smaller than the wavelength, and a value for a range is a mean over photon energy. The dip is the lowest clear local minimum from 390 to 750 nm, and its place is only rough.", "The lowest plasmon is taken as the first energy at which ε₁ rises through zero with an ε₂ under 2, or under 5 if that zero is sharp. The strongest peak of energy loss can lie far higher. Over 8 eV ε₁ often grazes zero, so the plasmon can be many eV wide, and another zero could have counted. Its energy hasn't been tested against measurement."], "caution": "The crystal's structure or ground state is in some doubt; see the notes after the results.", "structure": {"cell": {"a": 2.737, "b": 7.925, "c": 3.344}, "sites": [["Ga", "4c", 0, 0.1338, 0.25]], "relaxed_in": "r²SCAN", "starting_structure": "a calculated one from the Materials Project"}, "values": {"unscreened_plasma_energy_of_free_electrons_eV": 10.68, "least_unscreened_plasma_energy_over_polarisations_eV": 9.67, "polarisation_of_plasmon_and_onset": "along c", "lowest_plasmon_eV": 13.76, "interband_onset_eV": null, "reflectance_percent": {"450 nm": 85, "550 nm": 83, "633 nm": 80, "650 nm": 79}, "permittivity_at_633_nm": {"ε1": -34, "ε2": 47}, "dip_in_reflectance": {"wavelength_nm": 690, "reflectance_percent": 78}, "interband_ε2": {"0.5 eV": 20, "0.75 eV": 33, "1 eV": 56, "1.25 eV": 41, "1.5 eV": 40, "2 eV": 44, "3 eV": 12, "5 eV": 1.6}, "plasmonic_quality_−ε1/ε2_at_633_nm": 0.73, "colour_CIELAB": {"L*": 93, "a*": -1, "b*": -2, "C*": 2}, "sunlight_absorbed_by_an_opaque_piece_percent": 16, "daylight_through_a_10_nm_film_percent": 7, "width_of_hyperbolic_range_eV": 0.0, "absorption_of_a_small_sphere_in_water_um2_per_um3": {"400 to 700 nm": 4.1, "700 to 1350 nm": 1.7}, "mean_interband_ε2_from_800_to_2500_nm": 40}, "ground_state": {"method": "r²SCAN", "program": "dft", "energy_above_hull_meV_per_atom": 81, "magnetic_order": "none"}, "notes_on_the_results": {"notes": ["The free electrons' plasma energy is 10.68 eV (9.7 along a, 10.1 along b and 12.1 along c). The plasmon is given for light polarised along c, where the crystal conducts best. With the transitions between bands, the lowest plasmon lies at 13.76 eV, where that polarisation's ε₁ rises through zero and ε₂, with the free electrons' part, is 0.11.", "Up to 8 eV, the mean ε₂ of the transitions between bands has local peaks of 56 at 1.0 eV and 47 at 1.9 eV. For light polarised along c, the ε₂ of the transitions between bands is already over 1 at 0.3 eV, the lowest energy that is looked at, so no onset is given. A clear window, in which it stays under 1 just above the plasmon, is looked for only where the plasmon lies under 5 eV.", "At 633 nm, depending on the polarisation, it reflects 81% along a, 76% along b and 82% along c, a contrast of 5 points by the unrounded values.", "The absorption of a small sphere of it in water has no strong, clear peak between 0.5 and 5 eV, but rises to 27 μm² per μm³ by 5 eV. The sphere's plasmon needs ε₁ near −3.5 and a small ε₂.", "The remaining notes are on the crystal's structure and ground state.", "Another structure of this formula, a measured one (COD 9008085) in space group Cmce, lies 80 meV per atom below the crystal."]}, "run_times": {"this_property": ["r²SCAN single point with independent-particle optics (2 atoms, 1,728 k-points, 12 empty bands): 7.0 min on 4 vCPUs (AMD EPYC)."]}}